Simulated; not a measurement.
{"formula": "C4H6NiO6", "space_group": "P2_1/c", "property": "phonon spectrum", "method": {"name": "harmonic phonons by finite displacements in r²SCAN+U+rVV10", "program": "The DFT code for the forces and phonopy 4.13 for the interpolation, with our own scripts for the force constants and sums", "known_error": "In our tests of r²SCAN on magnetic insulators, mostly with a U, the highest optical frequency at Γ, without any longitudinal shift, was typically 1% from the measured one and at worst 35% (17 crystals), and the entropy, which lacks the spins' part, up to 22% too low (4)."}, "notes": ["The force constants are from frozen waves at 8 distinct wavevectors, on a superlattice that is at least 9 Å across.", "The LO–TO splitting is from Born charges and ε∞ found by perturbation theory with PBEsol+U, on the crystal as relaxed in PBEsol+U, with a U of 6.2 eV on Ni, so the longitudinal modes and the highest frequency are less sure than the rest.", "The optical frequencies at Γ are without the shift of the longitudinal modes.", "The sums over the modes are given whether or not the crystal survives to each temperature, and leave out anharmonicity, thermal expansion and the spins' part.", "An instability between the calculated wavevectors could be missed, as could a weak one to a uniform strain.", "The Debye temperature is that of a Debye spectrum with the same mean frequency, and can lie far from the usual one, which rests on the sound waves.", "Wavevectors q are in the reciprocal axes of the conventional cell.", "The remaining notes are on the crystal's structure and ground state.", "In our tests on oxides of divalent Mn or Ni, the gap in r²SCAN with a U was mostly too narrow, by up to 1.8 eV.", "r²SCAN+U+rVV10 can choose the wrong magnetic order, or give one to a crystal that really has none."], "caution": "Some of these results are doubtful; see the notes after them.", "structure": {"cell": {"a": 4.978, "b": 6.894, "c": 8.951, "beta": 108.45}, "sites": [["Ni", "2a", 0, 0, 0], ["H", "4e", 0.2088, 0, 0.4163], ["H", "4e", 0.3472, 0.1851, 0.3234], ["H", "4e", 0.4695, 0.198, 0.0668], ["C", "4e", 0.0985, 0.7026, 0.2162], ["C", "4e", 0.1988, 0.1548, 0.3879], ["O", "4e", 0.1984, 0.617, 0.3473], ["O", "4e", 0.239, 0.6739, 0.6691], ["O", "4e", 0.265, 0.2332, 0.0289]], "relaxed_in": "r²SCAN+U+rVV10 (U = 2.4 eV on Ni)", "starting_structure": "a measured one from the Crystallography Open Database"}, "values": {"has_imaginary_modes": false, "highest_frequency_cm-1": 3264, "optical_frequencies_at_gamma_cm-1": [96, 104, 109, 124, 132, 132, 139, 141, 159, 167, 169, 172, 196, 203, 205, 214, 215, 221, 224, 228, 231, 235, 253, 259, 261, 316, 321, 323, 327, 384, 385, 427, 444, 467, 469, 539, 542, 559, 562, 562, 565, 568, 569, 715, 717, 736, 746, 851, 869, 875, 884, 961, 961, 962, 969, 1018, 1018, 1020, 1023, 1060, 1063, 1071, 1075, 1259, 1260, 1262, 1272, 1314, 1315, 1318, 1333, 1405, 1418, 1418, 1422, 1433, 1436, 1436, 1441, 1478, 1483, 1489, 1490, 1567, 1582, 1593, 1663, 3024, 3024, 3026, 3028, 3091, 3091, 3091, 3092, 3105, 3115, 3128, 3141], "highest_longitudinal_frequency_at_gamma_cm-1": 3264, "frequencies_at_zone_boundary_cm-1": {"q = (0, 1/2, 1/2)": [41, 41, 77, 77, 105, 105, 123, 123, 131, 131, 155, 155, 165, 165, 189, 189, 194, 194, 225, 225, 228, 228, 228, 228, 240, 240, 255, 255, 321, 321, 323, 323, 384, 384, 448, 448, 459, 459, 551, 551, 557, 557, 564, 564, 566, 566, 726, 726, 734, 734, 859, 859, 885, 885, 962, 962, 965, 965, 1018, 1018, 1021, 1021, 1065, 1065, 1074, 1074, 1261, 1261, 1266, 1266, 1318, 1318, 1328, 1328, 1411, 1411, 1421, 1421, 1434, 1434, 1443, 1443, 1485, 1485, 1486, 1486, 1589, 1589, 1636, 1636, 3024, 3024, 3027, 3027, 3091, 3091, 3092, 3092, 3121, 3121, 3130, 3130], "q = (0, 1/2, 0)": [48, 48, 71, 71, 95, 95, 128, 128, 144, 144, 145, 145, 168, 168, 191, 191, 202, 202, 203, 203, 215, 215, 236, 236, 251, 251, 257, 257, 325, 325, 332, 332, 380, 380, 435, 435, 476, 476, 541, 541, 562, 562, 564, 564, 569, 569, 716, 716, 742, 742, 857, 857, 885, 885, 961, 961, 967, 967, 1018, 1018, 1022, 1022, 1061, 1061, 1076, 1076, 1259, 1259, 1268, 1268, 1314, 1314, 1329, 1329, 1412, 1412, 1422, 1422, 1433, 1433, 1441, 1441, 1480, 1480, 1490, 1490, 1582, 1582, 1641, 1641, 3024, 3024, 3027, 3027, 3091, 3091, 3092, 3092, 3109, 3109, 3135, 3135], "q = (1/2, 0, 0)": [54, 62, 100, 104, 105, 107, 130, 132, 133, 134, 148, 157, 159, 164, 186, 192, 201, 211, 212, 214, 217, 219, 228, 234, 250, 254, 262, 264, 315, 323, 330, 342, 377, 392, 446, 448, 452, 469, 528, 538, 563, 568, 568, 570, 572, 573, 706, 720, 740, 752, 847, 867, 873, 891, 958, 959, 962, 967, 1012, 1015, 1017, 1018, 1064, 1069, 1069, 1069, 1255, 1262, 1266, 1272, 1312, 1316, 1323, 1336, 1404, 1412, 1429, 1430, 1433, 1440, 1441, 1445, 1475, 1481, 1491, 1494, 1565, 1572, 1600, 1624, 3024, 3026, 3026, 3028, 3091, 3091, 3092, 3092, 3109, 3123, 3132, 3214], "q = (1/2, 1/2, 1/2)": [61, 61, 102, 102, 110, 110, 125, 125, 143, 143, 147, 147, 174, 174, 188, 188, 202, 202, 205, 205, 224, 224, 233, 233, 248, 248, 249, 249, 328, 328, 332, 332, 384, 384, 449, 449, 457, 457, 548, 548, 557, 557, 570, 570, 570, 570, 726, 726, 730, 730, 853, 853, 887, 887, 958, 958, 966, 966, 1014, 1014, 1016, 1016, 1068, 1068, 1068, 1068, 1264, 1264, 1265, 1265, 1316, 1316, 1324, 1324, 1416, 1416, 1419, 1419, 1441, 1441, 1444, 1444, 1482, 1482, 1486, 1486, 1587, 1587, 1600, 1600, 3026, 3026, 3027, 3027, 3091, 3091, 3092, 3092, 3128, 3128, 3147, 3147], "q = (0, 0, 1/2)": [61, 61, 69, 69, 102, 102, 126, 126, 138, 138, 154, 154, 159, 159, 194, 194, 198, 198, 209, 209, 219, 219, 232, 232, 246, 246, 258, 258, 321, 321, 331, 331, 382, 382, 446, 446, 458, 458, 552, 552, 557, 557, 564, 564, 566, 566, 727, 727, 735, 735, 864, 864, 882, 882, 960, 960, 966, 966, 1018, 1018, 1021, 1021, 1066, 1066, 1075, 1075, 1260, 1260, 1268, 1268, 1319, 1319, 1328, 1328, 1410, 1410, 1421, 1421, 1437, 1437, 1440, 1440, 1486, 1486, 1488, 1488, 1575, 1575, 1656, 1656, 3024, 3024, 3027, 3027, 3091, 3091, 3092, 3092, 3116, 3116, 3144, 3144], "q = (1/2, 0, 1/2)": [79, 79, 103, 103, 110, 110, 127, 127, 136, 136, 151, 151, 163, 163, 191, 191, 205, 205, 211, 211, 220, 220, 234, 234, 243, 243, 251, 251, 324, 324, 335, 335, 386, 386, 444, 444, 461, 461, 551, 551, 555, 555, 569, 569, 571, 571, 724, 724, 731, 731, 857, 857, 883, 883, 958, 958, 965, 965, 1014, 1014, 1018, 1018, 1066, 1066, 1069, 1069, 1261, 1261, 1267, 1267, 1316, 1316, 1324, 1324, 1415, 1415, 1419, 1419, 1438, 1438, 1446, 1446, 1482, 1482, 1486, 1486, 1583, 1583, 1602, 1602, 3026, 3026, 3027, 3027, 3091, 3091, 3092, 3092, 3120, 3120, 3163, 3163], "q = (1/2, 1/2, 0)": [83, 83, 105, 105, 113, 113, 124, 124, 133, 133, 139, 139, 162, 162, 184, 184, 204, 204, 212, 212, 224, 224, 232, 232, 244, 244, 261, 261, 326, 326, 332, 332, 385, 385, 452, 452, 460, 460, 533, 533, 567, 567, 570, 570, 571, 571, 713, 713, 745, 745, 849, 849, 888, 888, 958, 958, 966, 966, 1014, 1014, 1017, 1017, 1066, 1066, 1069, 1069, 1259, 1259, 1269, 1269, 1313, 1313, 1330, 1330, 1408, 1408, 1432, 1432, 1438, 1438, 1440, 1440, 1477, 1477, 1493, 1493, 1568, 1568, 1616, 1616, 3025, 3025, 3027, 3027, 3091, 3091, 3092, 3092, 3114, 3114, 3164, 3164]}, "dispersion_cm-1": {"(ζ, 0, 0)": {"ζ = 0": [0, 0, 0, 96, 104, 109, 125, 132, 132, 139, 143, 159, 168, 169, 172, 196, 203, "…", 3092, 3105, 3128, 3141, 3258], "ζ = 1/4*": [29, 39, 82, 104, 114, 119, 122, 126, 126, 144, 158, 160, 163, 171, 179, "…", 3092, 3117, 3119, 3131, 3236], "ζ = 1/2": [54, 62, 100, 104, 105, 107, 130, 132, 133, 134, 148, 157, 159, 164, 186, "…", 3092, 3109, 3123, 3132, 3214]}, "(0, ζ, 0)": {"ζ = 0": [0, 0, 0, 96, 104, 109, 124, 132, 133, 139, 141, 159, 167, 169, 178, 196, 203, "…", 3092, 3105, 3115, 3128, 3141], "ζ = 1/4*": [25, 25, 49, 74, 108, 110, 122, 133, 138, 139, 145, 158, 159, 176, 176, "…", 3092, 3107, 3113, 3130, 3139], "ζ = 1/2": [48, 48, 71, 71, 95, 95, 128, 128, 144, 144, 145, 145, 168, 168, 191, 191, 202, 202, 203, 203, 215, 215, 236, 236, 251, 251, 257, 257, 325, 325, "…", 3027, 3027, 3091, 3091, 3091, 3091, 3109, 3109, 3135, 3135]}, "(0, 0, ζ)": {"ζ = 0": [0, 0, 0, 96, 104, 109, 124, 132, 132, 139, 142, 159, 168, 169, 172, 196, 203, "…", 3092, 3105, 3128, 3141, 3157], "ζ = 1/4*": [32, 37, 51, 86, 104, 116, 117, 126, 136, 139, 142, 161, 161, 167, 179, "…", 3092, 3108, 3125, 3141, 3152], "ζ = 1/2": [61, 61, 69, 69, 102, 102, 126, 126, 138, 138, 154, 154, 159, 159, 194, 194, 198, 198, 209, 209, 219, 219, 232, 232, 246, 246, 258, 258, 321, 321, "…", 3027, 3027, 3091, 3091, 3091, 3091, 3116, 3116, 3144, 3144]}}, "density_of_states": {"bin_width_cm-1": 200, "percent_of_modes": [16, 17, 12, 4, 8, 8, 8, 14, 2, 0, 0, 0, 0, 0, 0, 12, 0]}, "mean_frequency_cm-1": 1008, "mean_frequency_by_element_cm-1": {"Ni": 231, "H": 1697, "C": 899, "O": 522}, "debye_temperature_of_the_mean_frequency_K": 1935, "widest_gap_cm-1": 1360, "branch_groups": [{"branches": 28, "range_cm-1": [0, 281], "kinetic_energy_percent": {"O": 55, "C": 22, "Ni": 14}}, {"branches": 4, "range_cm-1": [315, 344], "kinetic_energy_percent": {"O": 57, "Ni": 29, "C": 11}}, {"branches": 2, "range_cm-1": [377, 393], "kinetic_energy_percent": {"O": 59, "Ni": 31}}, {"branches": 4, "range_cm-1": [427, 478], "kinetic_energy_percent": {"O": 87}}, {"branches": 8, "range_cm-1": [528, 576], "kinetic_energy_percent": {"O": 50, "C": 31, "H": 18}}, {"branches": 4, "range_cm-1": [706, 752], "kinetic_energy_percent": {"O": 51, "C": 36, "H": 13}}, {"branches": 4, "range_cm-1": [846, 899], "kinetic_energy_percent": {"H": 72, "C": 16, "O": 12}}, {"branches": 4, "range_cm-1": [957, 969], "kinetic_energy_percent": {"O": 47, "C": 27, "H": 25}}, {"branches": 4, "range_cm-1": [1012, 1023], "kinetic_energy_percent": {"C": 55, "H": 39}}, {"branches": 4, "range_cm-1": [1060, 1082], "kinetic_energy_percent": {"C": 52, "O": 40}}, {"branches": 4, "range_cm-1": [1255, 1273], "kinetic_energy_percent": {"H": 93}}, {"branches": 4, "range_cm-1": [1312, 1336], "kinetic_energy_percent": {"H": 83, "C": 12}}, {"branches": 8, "range_cm-1": [1404, 1447], "kinetic_energy_percent": {"H": 65, "C": 22, "O": 14}}, {"branches": 4, "range_cm-1": [1475, 1494], "kinetic_energy_percent": {"H": 47, "C": 38, "O": 15}}, {"branches": 4, "range_cm-1": [1563, 1663], "kinetic_energy_percent": {"C": 69, "O": 26}}, {"branches": 4, "range_cm-1": [3023, 3028], "kinetic_energy_percent": {"H": 95}}, {"branches": 4, "range_cm-1": [3091, 3092], "kinetic_energy_percent": {"H": 91}}, {"branches": 4, "range_cm-1": [3105, 3264], "kinetic_energy_percent": {"H": 93}}], "zero_point_energy_meV_per_atom": 187.5, "vibrational_free_energy_meV_per_atom": {"50 K": 187, "100 K": 186, "200 K": 181, "298 K": 172, "600 K": 121, "1000 K": 15}, "vibrational_entropy_J_per_K_mol_atoms": {"50 K": 0.8, "100 K": 2.9, "200 K": 7.4, "298 K": 11.2, "600 K": 20.7, "1000 K": 30.1}, "isochoric_heat_capacity_J_per_K_mol_atoms": {"50 K": 1.7, "100 K": 4.6, "200 K": 8.2, "298 K": 10.9, "600 K": 16.5, "1000 K": 20.1}, "isochoric_specific_heat_at_298_K_J_per_g_K": 0.884, "mean_on_site_force_constant_N_per_m": {"Ni": 242, "H": 229, "C": 845, "O": 459}, "rms_displacement_along_one_axis_at_298_K_Å": null, "rms_displacement_along_one_axis_at_0_K_Å": null, "rms_displacement_by_axis_at_298_K_Å": null}, "ground_state": {"method": "r²SCAN+U+rVV10", "program": "dft", "energy_above_hull_meV_per_atom": 146, "magnetic_order": "antiferromagnetic"}, "notes_on_the_results": {"notes": ["No mode is imaginary at the wavevectors that were calculated. Between them the interpolation dips to 4i cm⁻¹ in a few modes, which is probably its own error.", "The zone's boundary is listed only where a wave doubles the cell. The softest mode there has 48% of its kinetic energy on O, 35% on Ni and 15% on C.", "The displacements are unsettled and may be far off, and the sums at 50 to 200 K are less sure than the rest, since they rest on the longest waves, which the interpolation makes too soft.", "The forces are those of its calculated antiferromagnetic order at 0 K.", "The dispersion's lines are in the reciprocal axes of the conventional cell, and run from Γ up to the wave that doubles the primitive cell. A point with * is interpolated, which is least sure for the lowest branches, and can make a real mode imaginary. At ζ = 0 the longitudinal modes have their shift for that direction. On a superlattice under 10 Å across, a low mode with * can be off by half or more, as one was in our test of HfVGe. Here the interpolation may well make the lowest modes too soft. Only the lowest and the highest modes are listed, and … stands for the rest.", "The remaining notes are on the crystal's structure and ground state.", "Its volume ends 10% smaller and its cell's b ends 10% shorter than in the measured structure from which it began. The calculation leaves out thermal and zero-point expansion."]}, "run_times": {"this_property": ["r²SCAN+U+rVV10 single point, 240 runs (spin-polarised): from 11 s (34 atoms, 32 k-points) to 44 s (68 atoms, 16 k-points) on 16 vCPUs (AMD EPYC), summing to 2.0 h.", "PBEsol+U single point (34 atoms, 36 k-points, spin-polarised): 10 s on 16 vCPUs (AMD EPYC).", "PBEsol+U relaxation, 3 runs (34 atoms, spin-polarised): from 12 s (36 k-points, 2 steps) to 35 s (36 k-points, 15 steps) on 16 vCPUs (AMD EPYC), summing to 77 s.", "PBEsol+U single point with band energies, 2 runs (34 atoms, 144 k-points, spin-polarised): 26 s (bands at 14 k-points) and 39 s (bands at 113 k-points) on 16 vCPUs (AMD EPYC).", "PBEsol+U DFPT permittivity and Born charges with their ground state (34 atoms, 36 k-points, further k-points of its own for the field's response, spin-polarised): 54 s on 16 vCPUs (AMD EPYC).", "phonopy, phonon spectrum and thermal properties from given force constants (34 atoms): 20 s on 4 vCPUs (Intel Xeon).", "phonopy, phonon density of states from given force constants (34 atoms): 6 s on 4 vCPUs (Intel Xeon).", "phonopy, phonon dispersion from given force constants (34 atoms): 2 s on 4 vCPUs (Intel Xeon).", "Together these used 33 vCPU-hours."]}}